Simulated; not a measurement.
{"formula": "LaMg6Cu2", "space_group": "P4/mmm", "property": "electric field gradients and quadrupole couplings", "method": {"name": "r²SCAN", "program": "dft", "known_error": "In our tests on 74 crystals, 83 quadrupole couplings of various elements lay typically 10% from the measured ones, and within 25% four times in five, though small ones can be far off."}, "notes": ["The gradients are for atoms at rest. Vzz is the tensor's principal value of largest size. A coupling is the size of eQVzz/h, for the isotope's tabulated quadrupole moment Q (Stone, IAEA, INDC(NDS)-0833, 2021). A site's number counts its element's sites in the structure's order."], "caution": "Some of these results are doubtful; see the notes after them.", "structure": {"cell": {"a": 4.331, "c": 10.455}, "sites": [["La", "1a", 0, 0, 0], ["Mg", "1b", 0, 0, 0.5], ["Mg", "1d", 0.5, 0.5, 0.5], ["Mg", "4i", 0, 0.5, 0.2743], ["Cu", "2h", 0.5, 0.5, 0.1165]], "relaxed_in": "r²SCAN", "starting_structure": "a calculated one from the Alexandria database"}, "values": {"sites": {"La": {"Vzz_1e21_V_per_m2": 6.68, "asymmetry": 0.0, "isotope": "139La", "quadrupole_coupling_size_MHz": 33.3, "highest_NQR_line_MHz": 7.13}, "Mg1": {"Vzz_1e21_V_per_m2": -0.16, "asymmetry": 0.0, "isotope": "25Mg", "quadrupole_coupling_size_MHz": 0.77, "highest_NQR_line_MHz": 0.231}, "Mg2": {"Vzz_1e21_V_per_m2": 0.05, "asymmetry": 0.0, "isotope": "25Mg", "quadrupole_coupling_size_MHz": 0.235, "highest_NQR_line_MHz": 0.071}, "Mg3": {"Vzz_1e21_V_per_m2": 0.53, "asymmetry": 0.16, "isotope": "25Mg", "quadrupole_coupling_size_MHz": 2.57, "highest_NQR_line_MHz": 0.766}, "Cu": {"Vzz_1e21_V_per_m2": -1.92, "asymmetry": 0.0, "Vzz_axis": "along c (towards a neighbouring Cu)", "isotope": "63Cu", "quadrupole_coupling_size_MHz": 10.2, "highest_NQR_line_MHz": 5.12}}}, "ground_state": {"method": "r²SCAN", "program": "dft", "energy_above_hull_meV_per_atom": 46, "magnetic_order": "none"}, "notes_on_the_results": {"notes": ["By Löwdin's projections, Cu's d orbitals hold 9.80 electrons, and dxy + dx²−y² − (dxz + dyz)/2 − dz² is −0.01, with z along the axis of Vzz. These counts move charge from anions to cations, so they compare only between sites with like neighbours, and to about 0.03 electron. A positive imbalance makes Vzz more positive, but uneven p orbitals, which aren't counted, often outweigh it.", "At La, Mg1, Mg2 and Mg3, a coarser mesh of k-points may change the gradient by up to a quarter, or by 0.04 × 10²¹ V/m² where it is small."]}, "run_times": {"this_property": ["r²SCAN single point with electric field gradients (9 atoms, 1,960 k-points): 13 s on 16 vCPUs (AMD EPYC).", "r²SCAN single point with electric field gradients (9 atoms, 968 k-points): 26 s on 4 vCPUs (AMD EPYC).", "r²SCAN single point (9 atoms, 432 k-points): 19 s on 4 vCPUs (AMD EPYC).", "Together these used 6.5 vCPU-minutes."]}}